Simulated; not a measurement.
{"formula": "GdErCl6", "space_group": "C2", "property": "relaxed structure and formation energy", "method": {"name": "r²SCAN+rVV10", "program": "our DFT code", "known_error": "On layered crystals in our tests, it missed measured formation enthalpies by 0.08 eV per atom and volumes by 1.9% on average. Its competing phases and elements may have used any of our builds. Put on one zero, their energies agreed within 0.13 meV per atom in nine of ten, but about one magnetic run in fifty ended in another state."}, "notes": ["The hull is built from a list of measured and predicted phases of these elements, in the same method. Most of those were relaxed by a learned potential and then loosely by DFT, which in a few left the potential's cell as it was.", "A label such as Cl1 counts that element's sites, in the structure's order.", "Through its 6 Cl, Gd shares edges with 3 Er. Through its 6 Cl, Er shares edges with 3 Gd.", "Our list of phases has no other structure of this formula, so none was compared.", "Er is calculated as trivalent, with its 4f electrons held in the core, so their moment and levels are left out. Its PAW file is pslibrary's, regenerated with an added f projector that was set by agreement with VASP.", "Holding 4f in the core leaves false steps in formation energy from one lanthanide to the next. The energy above the hull mostly cancels these steps. A frozen 4f shell overstates the lanthanides' contraction. In our r²SCAN tests against measured cells, insulators' volumes were typically 2% too large with Pr or Nd and 1 to 2% too small with Dy to Tm, against 0.5% too large with Y, La or Lu.", "The gap in r²SCAN+rVV10 is usually too narrow, but the 4f levels that are left out, above all Pr's and Tb's, can really lie inside a wide gap, and make the real one narrower still.", "r²SCAN+rVV10 can choose the wrong magnetic order, or give one to a crystal that really has none."], "caution": "Some of these results are doubtful; see the notes after them.", "values": {"formation_energy_eV_per_atom": -2.655, "energy_above_hull_meV_per_atom": 39, "band_gap_eV": 4.1, "gap_is_direct": false, "least_direct_gap_eV": 4.24, "density_g_per_cm3": 3.73, "volume_Å3_per_atom": 29.92, "magnetic_order_without_the_4f_moments_of_Er": "ferromagnetic", "kind_of_order_is_decided_in_this_method": false, "net_moment_without_the_4f_moments_of_Er_μB_per_formula_unit": 7.0, "dimensions_of_bonding": 2, "is_polar": true, "nearest_neighbours_Å": {"Er–Cl": 2.61, "Gd–Cl": 2.67}, "neighbours": {"Gd": "6 Cl (4 at 2.67 and 2 at 2.68 Å) [GdCl₆ octahedron, angles 82 to 93°]", "Er": "6 Cl at 2.61 Å [ErCl₆ octahedron, angles 84 to 93°]", "Cl1": "1 Er at 2.61 Å and 1 Gd at 2.67 Å", "Cl2": "1 Er at 2.61 Å and 1 Gd at 2.67 Å", "Cl3": "1 Er at 2.61 Å and 1 Gd at 2.68 Å"}, "shortest_distances_of_other_pairs_Å": {"Gd–Er": 3.94}, "lowest_mixture_of_other_formulas": [{"formula": "ErCl3", "space_group": "Cmcm", "share_of_atoms": 0.5, "formation_energy_eV_per_atom": -2.697, "structure_is_by_analogy": true}, {"formula": "GdCl3", "space_group": "P6_3/m", "share_of_atoms": 0.5, "formation_energy_eV_per_atom": -2.69, "structure_is_from": "the Materials Project"}], "energy_above_that_mixture_meV_per_atom": 39}, "structure": {"cell": {"a": 6.859, "b": 11.832, "c": 6.32, "beta": 111.08}, "sites": [["Gd", "2a", 0, 0, 0], ["Er", "2a", 0, 0.6673, 0], ["Cl", "4c", 0.2201, 0.8301, 0.2533], ["Cl", "4c", 0.2358, 0.6578, 0.7557], ["Cl", "4c", 0.2456, 0.0136, 0.7538]], "relaxed_in": "r²SCAN+rVV10", "before_relaxation": {"source": "a calculated one from the Open Quantum Materials Database", "space_group": "C2", "cell": {"a": 6.856, "b": 11.903, "c": 6.447, "beta": 111.02}, "sites": [["Gd", "2a", 0, 0, 0], ["Er", "2a", 0, 0.6691, 0], ["Cl", "4c", 0.2227, 0.8317, 0.246], ["Cl", "4c", 0.2368, 0.6572, 0.7588], ["Cl", "4c", 0.2449, 0.0154, 0.7576]]}}, "notes_on_the_results": {"notes": ["DFT reaches this structure both by itself and after a learned potential has taken the relaxation's first steps. No distortion of lower symmetry was looked for, except any that an order of spins or orbitals brings, so the crystal may be unstable against one.", "The strongest bonds, judged by their lengths, form layers, and the shortest contact between those is Cl–Cl at 3.66 Å.", "The formation energy is relative to ferromagnetic hcp Gd, hcp Er (taken without spin, though weak 5d moments would lower that metal by about 20 meV per atom in r²SCAN with 4f frozen) and Cl₂ molecules.", "The ErCl₃ in the mixture lies 12 meV per atom below a measured form, which is in space group C2/m (COD 6000034).", "The magnetic order is undecided, since the lowest states are too close to rank with confidence.", "The gap depends on the order: in r²SCAN+rVV10 and on the same k-points, another state, with opposed spins and no net moment, has a gap that is 0.06 eV wider.", "The band gap runs from the top of the valence bands at Γ in the majority spin to the bottom of the conduction bands at the zone-boundary point k = (0, 1, 0.5) in the other. The least direct gap within one spin lies at Γ. Here k is in the reciprocal axes of the conventional cell."]}, "run_times": {"relaxation_and_ground_state": ["The learned potential PET-OMat, first guess at the structure, which DFT may not use (8 atoms): 15 s on 4 vCPUs (AMD EPYC).", "Our DFT code, r²SCAN+rVV10 single point, 8 runs (spin-polarised): from 9 s (8 atoms, 24 k-points, light settings) to 24 s (16 atoms, 12 k-points, light settings) on 4 vCPUs (Intel Xeon), summing to 2.0 min.", "Our DFT code, r²SCAN+rVV10 single point, 2 runs (16 atoms, spin-polarised, light settings): 10 s (24 k-points) and 12 s (18 k-points) on 16 vCPUs (Intel Xeon).", "Our DFT code, r²SCAN+rVV10 relaxation, 6 runs (spin-polarised): from 12 s (8 atoms, 36 k-points, 2 steps) to 43 s (16 atoms, 96 k-points, 2 steps) on 16 vCPUs (Intel Xeon), summing to 2.2 min.", "Our DFT code, r²SCAN+rVV10 single point with band energies, 2 runs (8 atoms, 192 k-points, spin-polarised): 27 s (bands at 46 k-points) and 28 s (bands at 97 k-points) on 16 vCPUs (Intel Xeon).", "Together these used 65 vCPU-minutes."]}}